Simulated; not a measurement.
{"title": "The residual resistivity of Ru (hcp) with W on sites of Ru, 3.1 for each 100 of all its sites", "composition, at.%": {"Ru": 96.9, "W": 3.1}, "the perfect crystal": "Ru (hcp), P6_3/mmc (194)", "series": ["The residual resistivity of Ru (hcp) with W on sites of Ru", "The residual resistivity of Ru (hcp) with defects, about 3 for each 100 of all the crystal's sites", "The residual resistivity of metals with W on sites of the host, about 3 for each 100 of all the crystal's sites"], "method": "The Kubo–Greenwood formula, summed by our own script on the levels and velocities of plane-wave PAW DFT in VASP 6.6.1, in r²SCAN, PBEsol and LDA, all on structures that PBEsol relaxed at 400 eV on 2×2×2 k-points. Each method has one self-consistent run on each cell, on 8 other inequivalent k-points, at 400 eV, with a Gaussian smearing of 0.1 eV and the PBE PAW datasets Ru and W. The runs have no spin, and no moments were tried. A periodic cell conducts perfectly by itself, so each one's conductivity, as a mean over directions, was summed with an added scattering rate η of 0.1 to 0.5 eV (a Lorentzian's half width), and fitted to 1/(ρ + aη) + cη. The result is the cells' mean ρ, and the extrapolation is our own. The atoms are at rest, so it leaves out phonons, as well as grain boundaries, surfaces, spin–orbit coupling and localisation beyond the cell.", "structures found by": "Three supercells of different shapes each had 192 Ru sites. In each, 6 random Ru atoms were replaced by W. Each cell was shaken and relaxed on the learned potential PET-MAD, and PBEsol then relaxed its atoms and its cell. The disorder is frozen in, and wasn't annealed. We didn't calculate whether the crystal would hold so much, or would hold it in this form, so a real film may instead have other defects, clusters or a second phase.", "our tests": "We compared about 680 of our results with about 3 defects for each 100 sites, in PBEsol, with the dilute limit by another method and program, which they needn't match exactly. In hosts with ample carriers, about 530 defects with no spin gave a median of 0.99 times that limit, with four fifths between 0.78 and 1.22 times, and all between 0.3 and 2.5. Another 70 weak scatterers, whose limit is under 5 µΩ·cm, gave 0.8 to 2.3 times, and 34 that were run with spin 0.2 to 1.9. In semimetals and other hosts with few carriers, 46 gave 0.1 to 3.3 times. That leaves out the cases that we call unresolved and ten whose guests lay in another place, and no larger amount was compared. The functionals share these errors, so their spread is no bound on them.", "lab check": "This method narrowly passed its lab check on crystals. r²SCAN (or PBEsol, for three with moments) was off by a factor of 1.32 on average, where our limit for passing is 1.35, against the measured residual resistivities of 21 crystals with 2 to 26% of vacancies or solutes. It gave 0.6 to 1.3 times the measured value, but 3.5 times for one nitride whose perfect crystal is unstable. It put in the right order all ten pairs that differ only in amount, and whose measured values differ by over 20%. None had interstitials or exchanged atoms, and none was of NiAl, TiN, Ru, Mo, Rh or Ir.", "results": {"r²SCAN": {"the residual resistivity, in µΩ·cm": 4.7, "the same from each cell alone, µΩ·cm": [4.5, 5.0, 4.5], "the same from η of 0.2 to 0.6 eV, µΩ·cm": 5.1, "the same for the perfect crystal, which should give zero, µΩ·cm": 0.3, "states at the Fermi level, per eV and atom": 0.79, "the perfect crystal's states there": 0.83}, "PBEsol": {"the residual resistivity, in µΩ·cm": 4.5, "the same from each cell alone, µΩ·cm": [4.2, 4.8, 4.3], "the same from η of 0.2 to 0.6 eV, µΩ·cm": 4.9, "the same for the perfect crystal, which should give zero, µΩ·cm": 0.3, "states at the Fermi level, per eV and atom": 0.83, "the perfect crystal's states there": 0.85}, "LDA": {"the residual resistivity, in µΩ·cm": 4.4, "the same from each cell alone, µΩ·cm": [4.4, 4.7, 4.3], "the same from η of 0.2 to 0.6 eV, µΩ·cm": 4.9, "the same for the perfect crystal, which should give zero, µΩ·cm": 0.3, "states at the Fermi level, per eV and atom": 0.83, "the perfect crystal's states there": 0.86}}, "the methods' range, as % of their mean": 7, "the resistivity over the number of defects for each 100 of all the sites, µΩ·cm": {"r²SCAN": 1.5, "PBEsol": 1.4, "LDA": 1.4}, "each element's rough share of the states at the Fermi level within the atoms' spheres, in r²SCAN, %": {"Ru": 98, "W": 2}, "the relaxed cells, in PBEsol": {"density, g/cm³": 12.9, "the perfect crystal's density, g/cm³": 12.7, "swelling over the perfect crystal with as many sites, % by volume (unsure by 0.5 points or more)": 0.6, "the largest principal strain of any cell against the perfect crystal, at equal volumes, % (unsure by up to 2 points)": 0.1, "rms move of the atoms from their sites, Å": 0.01, "shortest and typical distance from an atom of the first element to the nearest of the second, Å": {"W–W": [2.7, 3.72], "W–Ru": [2.6, 2.63], "Ru–Ru": [2.6, 2.62]}}, "the first cell": {"vectors, Å": [[5.382, -9.322, -8.492], [10.764, 0.0, 8.491], [-5.382, -9.322, 8.492]], "atoms, Å": [["Ru", 1.34, -14.76, 1.06], ["Ru", 2.69, -15.53, 3.17], ["Ru", 0.0, -12.43, 1.06], ["Ru", 1.35, -13.21, 3.18], ["Ru", 0.0, -12.43, 5.3], ["Ru", 1.36, -13.2, 7.42], ["Ru", -1.34, -10.1, 5.31], ["Ru", 0.0, -10.87, 7.44], ["Ru", -2.69, -7.76, 5.31], ["Ru", -1.34, -8.54, 7.42], ["Ru", 2.7, -17.09, 1.05], ["Ru", 4.04, -17.85, 3.18], ["Ru", 4.04, -14.75, 5.3], ["Ru", 5.38, -15.53, 7.43], ["Ru", 2.69, -12.44, 1.06], ["Ru", 4.04, -13.21, 3.19], ["Ru", 2.69, -12.43, 5.31], ["Ru", 4.04, -13.2, 7.43], ["Ru", 1.34, -10.11, 1.06], ["Ru", 2.69, -10.88, 3.19], ["Ru", 1.34, -10.1, 5.31], ["Ru", 2.7, -10.88, 7.42], ["Ru", 1.35, -10.09, 9.54], ["Ru", 2.71, -10.87, 11.66], ["Ru", 1.35, -8.55, 3.19], ["Ru", 0.0, -7.77, 5.3], ["Ru", 1.34, -8.54, 7.42], ["Ru", 0.0, -7.77, 9.55], ["Ru", 1.35, -8.53, 11.67], ["Ru", -1.36, -5.45, 5.32], ["Ru", 0.0, -6.22, 7.43], ["Ru", 4.03, -14.76, 1.06], ["Ru", 5.38, -15.53, 3.18], ["Ru", 2.69, -12.43, -3.18], ["Ru", 4.04, -13.21, -1.06], ["Ru", 6.73, -14.76, 5.31], ["Ru", 8.08, -15.54, 7.43], ["Ru", 5.38, -12.44, 1.07], ["Ru", 6.73, -13.2, 3.19], ["Ru", 5.38, -12.43, 5.31], ["Ru", 6.73, -13.21, 7.43], ["Ru", 5.39, -12.42, 9.54], ["Ru", 6.73, -13.21, 11.68], ["Ru", 4.02, -10.09, -3.18], ["Ru", 5.36, -10.88, -1.05], ["Ru", 4.04, -10.1, 1.07], ["Ru", 5.37, -10.88, 3.19], ["Ru", 4.04, -10.1, 5.31], ["Ru", 5.38, -10.88, 7.43], ["Ru", 4.04, -10.1, 9.54], ["Ru", 5.39, -10.87, 11.67], ["Ru", 2.7, -7.77, -3.2], ["Ru", 4.03, -8.56, -1.06], ["Ru", 2.7, -7.76, 1.07], ["Ru", 4.03, -8.56, 3.19], ["Ru", 2.69, -7.77, 5.32], ["Ru", 4.03, -8.55, 7.43], ["Ru", 2.69, -7.76, 9.55], ["Ru", 4.04, -8.54, 11.67], ["Ru", 8.07, -17.08, 5.3], ["Ru", 9.41, -17.86, 7.43], ["Ru", 1.36, -5.44, 1.08], ["Ru", 2.7, -6.22, 3.2], ["Ru", 1.35, -5.44, 5.32], ["Ru", 2.69, -6.22, 7.43], ["Ru", 6.73, -14.76, 1.06], ["Ru", 8.08, -15.53, 3.19], ["Ru", 0.0, -3.1, 1.07], ["Ru", 1.35, -3.89, 3.18], ["Ru", 5.38, -12.45, -3.18], ["Ru", 6.73, -13.2, -1.06], ["Ru", 9.42, -14.76, 9.55], ["Ru", 0.0, -15.53, 3.17], ["Ru", 8.07, -12.43, 5.31], ["Ru", 9.42, -13.21, 7.43], ["Ru", 8.07, -12.43, 9.55], ["Ru", -1.34, -13.21, 3.17], ["Ru", 6.73, -10.11, 1.06], ["Ru", 8.08, -10.88, 3.19], ["Ru", 6.72, -10.1, 5.3], ["Ru", 8.08, -10.88, 7.43], ["Ru", 6.73, -10.1, 9.55], ["Ru", 8.07, -10.88, 11.67], ["Ru", 6.73, -10.1, 13.8], ["Ru", -2.7, -10.87, 7.42], ["Ru", 5.37, -7.77, -3.19], ["Ru", 5.37, -7.76, 1.08], ["Ru", 6.73, -8.55, 3.18], ["Ru", 5.38, -7.77, 5.31], ["Ru", 6.72, -8.55, 7.43], ["Ru", 5.37, -7.77, 9.55], ["Ru", 6.73, -8.54, 11.68], ["Ru", 5.38, -7.76, 13.8], ["Ru", -4.04, -8.54, 7.43], ["Ru", 4.03, -5.43, -3.19], ["Ru", 5.38, -6.2, -1.06], ["Ru", 4.03, -5.44, 1.06], ["Ru", 5.39, -6.21, 3.19], ["Ru", 4.04, -5.45, 5.31], ["Ru", 5.38, -6.22, 7.44], ["Ru", 4.04, -5.44, 9.56], ["Ru", 5.38, -6.21, 11.68], ["Ru", 9.42, -14.75, 5.31], ["Ru", 10.76, -15.53, 7.43], ["Ru", -2.68, -12.43, 5.29], ["Ru", 4.04, -3.89, -1.07], ["Ru", 2.7, -3.1, 1.06], ["Ru", 4.02, -3.9, 3.19], ["Ru", 2.69, -3.12, 5.31], ["Ru", 4.03, -3.89, 7.45], ["Ru", 8.07, -12.43, 1.07], ["Ru", 9.41, -13.21, 3.19], ["Ru", 1.34, -0.78, 1.06], ["Ru", 2.69, -1.57, 3.17], ["Ru", 8.08, -10.89, -1.05], ["Ru", -0.01, -17.09, 1.05], ["Ru", 6.73, -8.53, -5.31], ["Ru", 10.76, -12.43, 5.31], ["Ru", 1.34, -13.21, -1.06], ["Ru", 9.42, -10.09, 1.07], ["Ru", 10.76, -10.88, 3.18], ["Ru", 9.42, -10.11, 5.3], ["Ru", 10.76, -10.88, 7.43], ["Ru", 9.42, -10.12, 9.55], ["Ru", 0.0, -10.88, 3.18], ["Ru", 8.09, -7.76, -3.19], ["Ru", 9.43, -8.55, -1.05], ["Ru", 8.09, -7.76, 1.08], ["Ru", 9.42, -8.55, 3.19], ["Ru", 8.07, -7.77, 5.3], ["Ru", 9.41, -8.56, 7.42], ["Ru", 8.06, -7.76, 9.55], ["Ru", -1.36, -8.55, 3.19], ["Ru", 1.34, -14.76, 5.3], ["Ru", 8.08, -6.2, -1.06], ["Ru", 6.74, -5.44, 1.05], ["Ru", 8.07, -6.21, 3.19], ["Ru", 6.73, -5.46, 5.31], ["Ru", 8.07, -6.21, 7.43], ["Ru", 6.73, -5.45, 9.56], ["Ru", 8.07, -6.22, 11.68], ["Ru", 12.11, -14.76, 5.31], ["Ru", 2.69, -15.53, -1.06], ["Ru", 5.38, -3.11, 1.04], ["Ru", 6.73, -3.9, 3.18], ["Ru", 5.37, -3.11, 5.32], ["Ru", 6.72, -3.89, 7.45], ["Ru", 10.75, -12.42, 1.07], ["Ru", 12.11, -13.2, 3.19], ["Ru", -1.35, -10.09, 9.54], ["Ru", 9.43, -10.08, -3.17], ["Ru", 10.76, -10.87, -1.07], ["Ru", 12.1, -10.11, 5.3], ["Ru", 2.69, -10.88, -1.06], ["Ru", 10.77, -7.77, 1.07], ["Ru", 12.11, -8.55, 3.19], ["Ru", 10.76, -7.77, 5.32], ["Ru", 1.35, -8.55, -1.07], ["Ru", 9.42, -5.44, 1.06], ["Ru", 10.76, -6.22, 3.17], ["Ru", 9.41, -5.45, 5.3], ["Ru", 10.74, -6.22, 7.42], ["Ru", 9.4, -5.44, 9.56], ["Ru", -0.01, -6.21, 3.21], ["Ru", 2.69, -12.43, 9.56], ["Ru", 9.42, -3.89, 3.17], ["Ru", 9.41, -3.9, 7.44], ["Ru", 8.07, -3.1, 9.55], ["Ru", -1.36, -3.89, 3.19], ["Ru", 6.73, -0.76, 5.32], ["Ru", 8.08, -1.55, 7.44], ["Ru", 12.1, -10.1, 1.07], ["Ru", 13.45, -10.88, 3.19], ["Ru", 5.38, -17.09, 5.3], ["Ru", 12.11, -8.53, -1.05], ["Ru", 13.46, -7.76, 1.06], ["Ru", 4.04, -8.54, -5.32], ["Ru", 6.73, -14.76, 9.55], ["Ru", 13.46, -6.21, 3.17], ["Ru", 12.11, -5.45, 5.29], ["Ru", 2.7, -6.22, -1.06], ["Ru", 10.77, -3.09, 5.29], ["Ru", 4.05, -10.09, 13.8], ["Ru", 10.76, -1.54, 7.43], ["Ru", 14.8, -10.09, 1.06], ["Ru", 5.36, -10.88, -5.32], ["W", 0.0, -7.77, 1.06], ["W", 6.73, -8.53, -1.01], ["W", 6.72, -10.12, -3.24], ["W", 5.39, -1.55, 3.19], ["W", 8.07, -3.11, 5.3], ["W", 1.35, -3.88, -1.06]]}, "run_times": ["relaxations with the learned potential PET-MAD, and not DFT, 4 runs (192 atoms): 28 to 36 s each on 4 vCPUs (AMD EPYC, Intel Xeon).", "PBEsol relaxation, in VASP, 4 runs (192 atoms): 1,107 to 1,552 s each on 32 vCPUs (AMD EPYC, Intel Xeon).", "r²SCAN single point with optical matrix elements, in VASP, 6 runs (192 atoms): 1,785 to 4,751 s each on 32 vCPUs (AMD EPYC, Intel Xeon).", "PBEsol single point with optical matrix elements, in VASP, 6 runs (192 atoms): 1,512 to 3,275 s each on 32 vCPUs (AMD EPYC).", "LDA single point with optical matrix elements, in VASP, 6 runs (192 atoms): 1,938 to 3,926 s each on 32 vCPUs (AMD EPYC, Intel Xeon)."]}